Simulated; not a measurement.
{"formula": "La8N5", "space_group": "C2/m", "property": "band gap", "method": {"name": "HSE06, without phonons or spin–orbit coupling", "program": "dft", "known_error": "In our tests HSE06 left no gap in two magnets that are measured to have one of about 1 eV or more."}, "notes": ["The calculation keeps the crystal's symmetry, so it could miss a gap that needs orbitals or charges to order, or atoms to pair."], "caution": "Some of these results are doubtful; see the notes after them.", "structure": {"cell": {"a": 12.74, "b": 7.327, "c": 9.005, "beta": 134.56}, "sites": [["La", "4i", 0.0218, 0, 0.7239], ["La", "4i", 0.4782, 0, 0.2882], ["La", "8j", 0.2121, 0.238, 0.2644], ["N", "2a", 0, 0, 0], ["N", "4h", 0, 0.2435, 0.5], ["N", "4i", 0.2532, 0, 0.5114]], "relaxed_in": "r²SCAN", "starting_structure": "a calculated one from the Alexandria database"}, "values": {"band_gap_eV": 0.0}, "ground_state": {"method": "r²SCAN", "program": "dft", "energy_above_hull_meV_per_atom": 57, "band_gap_eV": 0.0, "magnetic_order": "antiferromagnetic"}, "notes_on_the_results": {"notes": ["HSE06's run for the gap ends with other moments than the ground state's: the net moment per formula unit goes from 0.00 to 0.59 μB.", "The remaining notes are on the crystal's structure and ground state.", "Only some starts reach its moments, and DFT often gives such a metal moments that the real one lacks, so this one's may not be real."]}, "run_times": {"this_property": ["HSE06 single point with band energies (13 atoms, 45 k-points, bands at 15 k-points, spin-polarised): 3.0 min on 16 vCPUs (AMD EPYC)."]}}